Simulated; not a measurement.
{"formula": "HfTi2Ni2Pd2As4", "space_group": "Pm", "property": "band gap", "method": {"name": "HSE06, without phonons or spin–orbit coupling, but for the values that name the coupling", "program": "dft", "known_error": "In our tests HSE06 closed several narrow gaps, of up to 0.3 eV, and an optical one of 0.75 eV. A zero can also be false where the real crystal has a lower symmetry."}, "values": {"band_gap_eV": 0.0, "band_gap_with_spin_orbit_eV": 0.0}, "structure": {"cell": {"a": 6.333, "b": 3.75, "c": 7.401, "beta": 91.79}, "sites": [["Hf", "1a", 0, 0, 0], ["Ti", "1a", 0.5012, 0, 0.1356], ["Ti", "1b", 0.9263, 0.5, 0.6344], ["Ni", "1a", 0.6009, 0, 0.7604], ["Ni", "1b", 0.3181, 0.5, 0.8767], ["Pd", "1a", 0.0978, 0, 0.3852], ["Pd", "1b", 0.8145, 0.5, 0.2557], ["As", "1a", 0.2263, 0, 0.699], ["As", "1a", 0.6778, 0, 0.456], ["As", "1b", 0.2399, 0.5, 0.1914], ["As", "1b", 0.6946, 0.5, 0.9277]], "relaxed_in": "r²SCAN", "starting_structure": "a calculated one from the Open Quantum Materials Database"}, "ground_state": {"method": "r²SCAN", "program": "dft", "energy_above_hull_meV_per_atom": 31, "band_gap_eV": 0.0, "band_gap_with_spin_orbit_eV": 0.0, "magnetic_order": "none"}, "notes_on_the_results": {"notes": ["The valence and conduction bands overlap, by at least 0.43 eV.", "When HSE06 is made self-consistent with spin–orbit coupling, any gap is still under 0.05 eV."]}, "run_times": {"this_property": ["HSE06 single point with band energies (11 atoms, 105 k-points, bands at 13 k-points): 62 s on 16 vCPUs (AMD EPYC).", "HSE06+SOC single point with band energies (11 atoms, 105 k-points, bands at 2 k-points): 5.0 min on 32 vCPUs (AMD EPYC).", "Together these used 3.0 vCPU-hours."]}}